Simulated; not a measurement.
{"formula": "BaRuO3", "space_group": "P6_3/mmc", "property": "dilute substitutional solute", "of": {"solute": "C", "on_the_site_of": "O"}, "method": {"name": "r²SCAN supercell, relaxed in a fixed cell and corrected for its strain", "program": "dft", "known_error": "In pure non-magnetic metals, plain r²SCAN missed 22 measured heats of solution by 0.13 eV on average and up to 0.5, 32 changes of volume by 0.6 Å³ and up to 3.8, with transition metals' the worst, and 18 bindings with a vacancy by 0.07 eV and up to 0.2, and all three heats at saturation were 0.3 to 0.7 eV too high; no compound was checked; no magnet was checked in this functional."}, "notes": ["One atom of C took the place of one of O in an antiferromagnetic supercell of 60 atoms that repeats every 9.5 Å, and the atoms were relaxed in the fixed cell. Each of two unlike sites was calculated.", "An element's sites are numbered in the order in which the structure lists them.", "The remaining notes are on the crystal's structure and ground state.", "Without a U, r²SCAN can turn an insulating oxide or halide with moments into a metal.", "r²SCAN can give a metal moments that are too large, or that the real one lacks, and can choose the wrong order."], "caution": "The crystal's structure or ground state is in some doubt; see the notes after the results.", "values": {"replaces": "O", "site": ["O", "6g", 0.5, 0, 0], "heat_of_solution_from_its_element_eV": 1.29, "chemical_potential_of_the_replaced_atom_for_that_heat_from_its_element_eV": -2.08, "heat_of_solution_at_saturation_eV": 3.31, "change_of_volume_Å3_per_solute_atom": 3.5}, "structure": {"cell": {"a": 5.748, "c": 9.539}, "sites": [["Ba", "2a", 0, 0, 0], ["Ba", "2c", "1/3", "2/3", 0.25], ["Ru", "4f", "1/3", "2/3", 0.6152], ["O", "6g", 0.5, 0, 0], ["O", "6h", 0.821, 0.642, 0.25]], "relaxed_in": "r²SCAN", "starting_structure": "a calculated one from the Materials Project"}, "ground_state": {"method": "r²SCAN", "program": "dft", "energy_above_hull_meV_per_atom": 0, "magnetic_order": "antiferromagnetic"}, "notes_on_the_results": {"notes": ["Its heat of solution on O1 is 1.29 eV, counted from graphite (space group P6_3/mmc). That is for the growth of the host that favours the solute most, with a chemical potential, counted from the element at 0 K, of −2.08 eV for O, in equilibrium with elemental Ru and solid Ba₄Ru₃O₁₀ from the Materials Project. The heat would be 3.04 eV on O2. At saturation the heat on O1 is 3.31 eV, with chemical potentials, counted from the elements at 0 K, of −2.02 eV for C and −2.08 eV for O, in equilibrium with elemental Ru, solid Ba₄Ru₃O₁₀ from the Materials Project and solid BaCO₃ from the Materials Project. The higher the heat at saturation, the less dissolves there. The other elements' sites weren't calculated, and may be cheaper.", "With the C on O1, relaxing moves the nearest atoms: 2 Ru by 0.20 Å inwards. The C stays on the site, and as nearest neighbours has 2 Ru at 1.79 Å. By the cell's stress and the host's bulk modulus, each atom of C would swell the crystal by 3.5 Å³, or 26% of a mean atom's volume. The C itself has next to no moment. The cell has a net moment of 2.28 μB.", "On O2 the C would change the volume by +3.4 Å³, and has 2 Ru at 1.88 Å.", "No site between the atoms was calculated. Each cell was relaxed again after the C had been pushed 0.3 Å off its place, so that no symmetry could hold it. That gained no more than 0.02 eV. A lower form may still have been missed. Zero-point motion and the entropy of vibrations are left out.", "The remaining notes are on the crystal's structure and ground state.", "The Ru ions lie on a symmetry axis and, by a rough count from the net moment, may have their d level partly filled, and no run started from a Jahn–Teller distortion that alternates from ion to ion. So r²SCAN could have missed a gap that needs such a distortion, or an order of the orbitals or charges.", "The ground state leaves out spin–orbit coupling, which is strong on Ru, and can change or remove the moments, and with them the order and any gap."]}, "run_times": {"this_property": ["Choice of a supercell: 1 s on 16 vCPUs (AMD EPYC).", "r²SCAN single point (20 atoms, 648 k-points, spin-polarised): 86 s on 4 vCPUs (Intel Xeon 6975P-C).", "r²SCAN single point, 4 runs (spin-polarised): from 29 s (20 atoms, 648 k-points) to 6.7 min (60 atoms, 6×6×6 k-mesh) on 16 vCPUs (AMD EPYC), summing to 11 min.", "r²SCAN relaxation in a fixed cell, 6 runs (60 atoms, 3×3×3 k-mesh, spin-polarised): from 59 s (5 steps) to 2.8 min (8 steps) on 16 vCPUs (AMD EPYC), summing to 11 min.", "Together these used 5.9 vCPU-hours.", "Its runs, timed or not, include those on the perfect crystal, but not any shared ones behind its elements' energies and its competing phases."]}}